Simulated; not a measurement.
{"property": "core-level binding energies and their shifts (XPS)", "surface": "bare Ru(0001)", "species": "What this step leaves on the surface.", "step": "Dissociative adsorption, on bare Ru(0001): MoOCl₄ dissociates at its bond to Cl", "equation": "MoOCl₄ → MoOCl₃* + Cl*", "notation": "A star marks what is bound to the surface.", "molecules": ["MoOCl₄, tetrachlorooxomolybdenum"], "structure_from": "r²SCAN+rVV10 in our DFT code relaxed it, after a search with a learned potential. In that functional the step's energy is -5.84 eV, where a negative one is downhill. That doesn't show that the step occurs, and the product may have lower forms.", "series": ["Core levels after a step on several surfaces: MoOCl₄ dissociates at its bond to Cl, changing the surface", "Core levels after a step on bare Ru(0001): a precursor of Mo dissociates at its bond to Cl, changing the rest of the precursor"], "slab": "The slab was cut from the bulk crystal, with 4 atomic layers. The lowest 2 are held at the bulk's places. Here its cell has 64 Ru, Mo, O and 4 Cl in all, on 1.01 nm², which makes 0.99 of the added species per nm².", "definition": "A binding energy is the energy that takes one electron out of that atom's core shell, with the other electrons relaxed and the nuclei held, as in the main line of an X-ray photoelectron spectrum (XPS). It counts from the Fermi level. For a shift from a gas, the clean face's work function is added. A shift is this line less the other, so that a positive one is a higher binding energy. Its initial-state part is the change in the depth of the shell's Kohn–Sham level without a hole, and its final-state part is the rest, which is negative where the hole is better screened. Satellites, multiplets and vibrations are left out.", "method": "Plane-wave PAW DFT in VASP 6.6.1, in r²SCAN, RPBE and PBEsol, all on that one structure, with a cutoff of 450 eV, real-space projectors, Gaussian smearing of 0.15 eV, a shifted 3×3 mesh, and the Coulomb kernel cut off across the vacuum. The PAW files are Ru, Mo_sv, O and Cl_GW. Each energy is the difference of two self-consistent total energies, with and without the hole (ΔSCF). The hole is spherical and has no spin, and the rest of the core is frozen. The runs have no spin. The electron goes to the Fermi level. Our own classical correction, for a charge and its mirror image with the calculated dipole, takes out the repulsion of the hole's periodic images. Charges are Bader's, from critic2, and count the hole's own. They're only a rough guide to a shift, since a hole makes its atom's basin swell, and the border between two atoms of one element moves easily. So a species' gain of Bader electrons overstates what the hole draws from the slab, most of all where its atom is bonded to the surface. A bond here is a distance within about 0.4 Å of the sum of two covalent radii.", "scale": "The calculation gives only differences, so each functional is made to match one measured line of each element, which no shift depends on: Mo 3d5/2 at 227.9 eV from the Fermi level in molybdenum (as given by the X-Ray Data Booklet); Cl 2p3/2 at 207.39 eV in HCl gas (as given by Beach, 1985); O 1s at 539.9 eV in H2O gas (as given by Ozaki et al., 2016); Ru 3d5/2 at 280 eV from the Fermi level in ruthenium (as given by the X-Ray Data Booklet).", "known_errors": "Our lab check was on faces of metals, clean and with atoms or small molecules. r²SCAN missed 19 measured shifts of the substrate's own top atoms by 0.07 eV on average, or 20% of their mean size (RPBE by 0.06 eV and PBEsol by 0.06 eV), and by 0.1 at most, and had the right sign in 15 of the 15 of 0.2 eV or more. It missed 34 binding energies by 0.20 eV on average, or 0.05% (RPBE by 0.26 eV and PBEsol by 0.27 eV), and by 0.7 at most. In a change of those from one species or surface to another it missed by 0.29 eV, or 23% of the changes' mean size. That met our own marks. It had no case like this one, with such a species on this sort of substrate, so these values' errors may be larger. A transition metal's own line in a compound is less sure: r²SCAN missed 6 measured shifts of Ti, Cr, Fe and Co between gases by 0.45 eV on average, or 18% (HSE06 by 0.30 eV). The scale of Mo is set in a metallic crystal, and carries over to other materials less well. On such scales r²SCAN's binding energies of gases were off from measurements by -0.1 to +0.1 eV for Sn, -1.2 to -0.3 eV for Ti, -1.1 to -0.3 eV for Cr, +0.3 to +0.4 eV for Fe and +0.2 to +0.9 eV for Co (at most 0.3%), and no other element was tested. A distance between such a line and another element's has that error too, and shifts between like compounds should be surer. On the molecules by which we chose the PAW files, r²SCAN's shifts differed on average from those of all-electron PySCF, whose whole core relaxes, by 0.17 eV for Mo (3%; 4 molecules; 0.04 eV in the final-state part alone), 0.09 eV for Cl (3%; 7 molecules; 0.03 eV in the final-state part alone), 0.03 eV for O (2%; 8 molecules; 0.05 eV in the final-state part alone) and 0.34 eV for Ru (5%; 3 molecules; 0.07 eV in the final-state part alone). In tests on Al, Cu or Ru, a line moved by 0.02 eV on average and 0.07 at most with the holes twice as far apart, at the same coverage (6 holes, in PBEsol); by 0.01 eV on average and 0.02 at most with a finer k-mesh (6 holes, in PBEsol); by 0.04 eV on average and 0.14 at most with a cutoff of 600 eV and exact projectors (6 holes, in r²SCAN). At the top of a tall species the holes' distance moved one by 0.11 eV. No thicker slab of a metal was tested. No shift of a surface species from a free molecule was checked against measurements, and such a one also has the error of the face's vacuum level. The lines are for this coverage, and include the field of the species in the other cells. In three PBEsol tests outside metals, a quarter of the coverage moved a line by 0.14 to 0.37 eV, or 14 to 27% of the species' change to the vacuum level. A line also depends on its structure: bonds 0.02 Å shorter moved one molecule's Hf 4f by 0.22 eV.", "doubts_on_the_structure": ["Each line's atom is described by its bonds in the structure that was used."], "substrate": {"about": "Its own lines are of a hole in a supercell of 96 atoms of the bulk crystal, at the slab's calculated lattice. The scales' crystals have lattices of their own, so even a pure metal's line can differ a little from the one that sets its scale.", "binding_energy_eV": {"Ru 3d5/2": {"r²SCAN": 279.99, "RPBE": 280.0, "PBEsol": 279.99}}, "clean_face's_work_function_eV": {"r²SCAN": 5.05, "RPBE": 4.87, "PBEsol": 5.17}, "work_function_with_the_species_in_r²SCAN_eV": 4.78}, "lines": [{"line": "Mo 3d5/2", "atom": "Mo1", "which_is": "Mo in Cl3MoO, bonded to O and 3 Cl, and to 2 Ru of the surface", "atoms_like_it_with_itself": 1, "bond_lengths_ang": {"O": [1.78], "Cl": [2.37, 2.56, 2.7], "surface Ru": [2.38, 2.78]}, "height_over_the_clean_face's_outermost_heavy_atom_ang": 2.0, "binding_energy_eV": {"r²SCAN": 228.79, "RPBE": 228.67, "PBEsol": 228.67}, "shifts": [{"from": "free MoOCl4's Mo bonded to O and 4 Cl", "eV": {"r²SCAN": -6.25, "RPBE": -6.02, "PBEsol": -5.69}, "initial-state_part_in_r²SCAN_eV": -2.73, "final-state_part_in_r²SCAN_eV": -3.52}], "in_r²SCAN": {"bader_charge_without_and_with_the_hole_e": [1.5, 1.08], "species'_gain_of_bader_electrons_with_the_hole": 1.23, "correction_for_the_hole's_images_already_included_eV": 0.0}}, {"line": "Cl 2p3/2", "atom": "Cl2", "which_is": "Cl, bonded to 3 Ru of the surface", "atoms_like_it_with_itself": 1, "bond_lengths_ang": {"surface Ru": [2.46, 2.48, 2.49]}, "height_over_the_clean_face's_outermost_heavy_atom_ang": 1.9, "binding_energy_eV": {"r²SCAN": 198.81, "RPBE": 198.88, "PBEsol": 198.95}, "shifts": [{"from": "free MoOCl4's Cl bonded to Mo", "eV": {"r²SCAN": -1.93, "RPBE": -1.93, "PBEsol": -1.69}, "initial-state_part_in_r²SCAN_eV": 0.56, "final-state_part_in_r²SCAN_eV": -2.49}], "in_r²SCAN": {"bader_charge_without_and_with_the_hole_e": [-0.45, -0.01], "species'_gain_of_bader_electrons_with_the_hole": 0.65, "correction_for_the_hole's_images_already_included_eV": -0.01}}, {"line": "O 1s", "atom": "O3", "which_is": "O in Cl3MoO, bonded to Mo, and to Ru of the surface", "atoms_like_it_with_itself": 1, "bond_lengths_ang": {"Mo": [1.78], "surface Ru": [2.06]}, "height_over_the_clean_face's_outermost_heavy_atom_ang": 2.1, "binding_energy_eV": {"r²SCAN": 529.9, "RPBE": 529.96, "PBEsol": 530.16}, "shifts": [{"from": "free MoOCl4's O bonded to Mo", "eV": {"r²SCAN": -4.17, "RPBE": -4.09, "PBEsol": -3.78}, "initial-state_part_in_r²SCAN_eV": -1.29, "final-state_part_in_r²SCAN_eV": -2.88}], "in_r²SCAN": {"bader_charge_without_and_with_the_hole_e": [-0.85, -0.64], "species'_gain_of_bader_electrons_with_the_hole": 0.93, "correction_for_the_hole's_images_already_included_eV": 0.0}}, {"line": "Cl 2p3/2", "atom": "Cl4", "which_is": "Cl in Cl3MoO, bonded to Mo, and to 2 Ru of the surface", "atoms_like_it_with_itself": 2, "bond_lengths_ang": {"Mo": [2.7], "surface Ru": [2.57, 2.6]}, "height_over_the_clean_face's_outermost_heavy_atom_ang": 2.2, "binding_energy_eV": {"r²SCAN": 198.67, "RPBE": 198.71, "PBEsol": 198.77}, "shifts": [{"from": "free MoOCl4's Cl bonded to Mo", "eV": {"r²SCAN": -2.07, "RPBE": -2.11, "PBEsol": -1.86}, "initial-state_part_in_r²SCAN_eV": 0.34, "final-state_part_in_r²SCAN_eV": -2.41}], "in_r²SCAN": {"bader_charge_without_and_with_the_hole_e": [-0.56, -0.05], "species'_gain_of_bader_electrons_with_the_hole": 0.66, "range_of_the_like_atoms'_initial-state_shifts_from_this_one_eV": [0.0, 0.24], "correction_for_the_hole's_images_already_included_eV": -0.01}}, {"line": "Cl 2p3/2", "atom": "Cl5", "which_is": "Cl in Cl3MoO, bonded to Mo, and to Ru of the surface", "atoms_like_it_with_itself": 1, "bond_lengths_ang": {"Mo": [2.37], "surface Ru": [2.43]}, "height_over_the_clean_face's_outermost_heavy_atom_ang": 2.5, "binding_energy_eV": {"r²SCAN": 198.94, "RPBE": 198.96, "PBEsol": 199.0}, "shifts": [{"from": "free MoOCl4's Cl bonded to Mo", "eV": {"r²SCAN": -1.8, "RPBE": -1.85, "PBEsol": -1.64}, "initial-state_part_in_r²SCAN_eV": 0.52, "final-state_part_in_r²SCAN_eV": -2.32}], "in_r²SCAN": {"bader_charge_without_and_with_the_hole_e": [-0.5, -0.02], "species'_gain_of_bader_electrons_with_the_hole": 0.72, "correction_for_the_hole's_images_already_included_eV": -0.01}}, {"line": "Ru 3d5/2", "atom": "Ru6", "which_is": "surface Ru bonded to 9 Ru, and to Cl and Mo of the species", "atoms_like_it_with_itself": 1, "bond_lengths_ang": {"Ru": "2.62 to 2.84", "species Cl": [2.43], "species Mo": [2.78]}, "height_over_the_clean_face's_outermost_heavy_atom_ang": 0.1, "binding_energy_eV": {"r²SCAN": 279.78, "RPBE": 279.79, "PBEsol": 279.81}, "shifts": [{"from": "the substrate's own line", "eV": {"r²SCAN": -0.21, "RPBE": -0.2, "PBEsol": -0.18}, "initial-state_part_in_r²SCAN_eV": -0.14, "final-state_part_in_r²SCAN_eV": -0.07}], "in_r²SCAN": {"bader_charge_without_and_with_the_hole_e": [0.05, -0.23], "correction_for_the_hole's_images_already_included_eV": 0.0}}, {"line": "Ru 3d5/2", "atom": "Ru7", "which_is": "surface Ru bonded to 9 Ru, and to O of the species", "atoms_like_it_with_itself": 1, "bond_lengths_ang": {"Ru": "2.60 to 2.84", "species O": [2.06]}, "height_over_the_clean_face's_outermost_heavy_atom_ang": 0.1, "binding_energy_eV": {"r²SCAN": 279.92, "RPBE": 279.93, "PBEsol": 279.95}, "shifts": [{"from": "the substrate's own line", "eV": {"r²SCAN": -0.07, "RPBE": -0.07, "PBEsol": -0.05}, "initial-state_part_in_r²SCAN_eV": -0.02, "final-state_part_in_r²SCAN_eV": -0.05}], "in_r²SCAN": {"bader_charge_without_and_with_the_hole_e": [0.17, -0.13], "correction_for_the_hole's_images_already_included_eV": 0.0}}, {"line": "Ru 3d5/2", "atom": "Ru8", "which_is": "surface Ru bonded to 9 Ru, and to Cl of the species", "atoms_like_it_with_itself": 7, "bond_lengths_ang": {"Ru": "2.59 to 2.75", "species Cl": [2.63]}, "height_over_the_clean_face's_outermost_heavy_atom_ang": 0.0, "binding_energy_eV": {"r²SCAN": 279.69, "RPBE": 279.71, "PBEsol": 279.73}, "shifts": [{"from": "the substrate's own line", "eV": {"r²SCAN": -0.3, "RPBE": -0.29, "PBEsol": -0.26}, "initial-state_part_in_r²SCAN_eV": -0.25, "final-state_part_in_r²SCAN_eV": -0.05}], "in_r²SCAN": {"bader_charge_without_and_with_the_hole_e": [0.06, -0.22], "range_of_the_like_atoms'_initial-state_shifts_from_this_one_eV": [-0.04, 0.06], "correction_for_the_hole's_images_already_included_eV": 0.0}}, {"line": "Ru 3d5/2", "atom": "Ru9", "which_is": "surface Ru bonded to 9 Ru, and to Mo of the species", "atoms_like_it_with_itself": 1, "bond_lengths_ang": {"Ru": "2.52 to 2.79", "species Mo": [2.38]}, "height_over_the_clean_face's_outermost_heavy_atom_ang": -0.1, "binding_energy_eV": {"r²SCAN": 279.63, "RPBE": 279.65, "PBEsol": 279.64}, "shifts": [{"from": "the substrate's own line", "eV": {"r²SCAN": -0.37, "RPBE": -0.34, "PBEsol": -0.35}, "initial-state_part_in_r²SCAN_eV": -0.38, "final-state_part_in_r²SCAN_eV": 0.01}], "in_r²SCAN": {"bader_charge_without_and_with_the_hole_e": [-0.03, -0.34], "correction_for_the_hole's_images_already_included_eV": 0.0}}], "agreement_of_the_functionals": {"shifts_whose_sign_they_agree_on": 8, "shifts_whose_sign_they_disagree_on": 0, "other_shifts_within_0.1_eV_of_zero_in_one_or_more": 1, "their_mean_span": "0.20 eV, or 10% of the shifts' mean size"}, "clean_face's_top_atoms'_binding_energies_in_r²SCAN_eV": ["Ru bonded to 9 Ru, 0.0 Å deep: 279.65", "Ru bonded to 12 Ru, 2.0 Å deep: 280.16"], "structure": {"about": "In Å, with z along the outward normal. The atoms with lines are numbered, and the rest of the species and the slab's nearest atoms follow.", "cell_ang": [[10.788, 0.0, 0.0], [-5.394, 9.343, 0.0], [0.0, 0.0, 19.0]], "atoms": ["Mo1 0.00 0.00 0.00", "Cl2 3.24 3.30 -0.08", "O3 0.34 1.74 0.12", "Cl4 -0.78 -2.58 0.20", "Cl5 2.16 -0.82 0.52", "Ru6 1.94 -0.63 -1.89", "Ru7 0.51 1.82 -1.93", "Ru8 -3.48 -0.56 -1.99", "Ru9 -0.83 -0.60 -2.14", "Cl -2.50 0.47 0.22", "Ru 3.25 1.77 -2.01", "Ru 4.57 4.06 -2.03", "Ru 1.88 4.10 -2.01", "Ru 0.55 0.21 -4.09", "Ru -0.82 -2.17 -4.12", "Ru -2.19 0.21 -4.13", "Ru 0.51 -2.94 -2.00", "Ru -3.52 -2.14 -4.05", "Ru -2.20 1.76 -2.01", "Ru -0.82 2.54 -4.04", "Ru -4.87 0.19 -4.05", "Ru -2.14 -2.87 -2.00", "Ru 1.87 -2.13 -4.04", "Ru 1.86 2.52 -4.06", "Ru 3.21 0.19 -4.05", "Ru 4.59 -0.59 -2.03", "Ru 3.25 -2.94 -2.02", "Ru -0.83 4.13 -2.02", "Ru -4.87 1.75 -2.04", "Ru -4.89 -2.92 -2.01"]}, "run_times": ["the ground state of a slab in VASP, in PBEsol and then RPBE and then r²SCAN (70 atoms): 1,732 s on 16 vCPUs (AMD EPYC).", "a core hole of a slab in VASP, in PBEsol and then RPBE and then r²SCAN, 9 runs (70 atoms): 1,417 to 3,290 s each on 16 vCPUs (AMD EPYC)."]}